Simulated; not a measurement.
{"formula": "Fe2Pd8Zn", "space_group": "C2/m", "property": "plasma frequency and Fermi velocity", "method": {"name": "r²SCAN", "program": "The DFT code and BoltzTraP2 26.3.1", "known_error": "In our tests on 28 metals, its plasma frequencies missed the measured ones by 13% in the median and were mostly too high, most of all in the magnets Fe and FeSn, at 1.7 and 2.6 times the measured."}, "notes": ["BoltzTraP2 interpolated the bands from 2799 irreducible k-points. The sums over the Fermi surface are at 300 K, without spin–orbit coupling. The plasma frequency is Drude's, unscreened. All electrons are taken to have one mean free path λ, which isn't calculated. Correlations that make electrons heavier are left out.", "These are the figures of the magnetic order that is given, and can change much with that order.", "The remaining notes are on the crystal's structure and ground state.", "r²SCAN puts the magnetic metals Cr, Fe and Co too low in energy beside many of their compounds, so one that has been made can seem unstable, most of all where that element is among its competing phases.", "r²SCAN can give a metal moments that are too large, or that the real one lacks, and can choose the wrong order."], "values": {"plasma_frequency_eV": 4.09, "rms_fermi_velocity_1e5_m_per_s": 4.26, "resistivity_times_mean_free_path_1e-16_ohm_m2": 16.8, "lowest_plasma_frequency_eV": 3.72, "highest_plasma_frequency_eV": 4.62, "resistivity_times_mean_free_path_along_best_axis_1e-16_ohm_m2": 14.8, "resistivity_times_mean_free_path_along_worst_axis_1e-16_ohm_m2": 18.2, "spin_polarisation_of_current_percent": 58}, "structure": {"cell": {"a": 13.698, "b": 3.959, "c": 6.089, "beta": 105.86}, "sites": [["Fe", "4i", 0.2772, 0, 0.3484], ["Pd", "4i", 0.0995, 0, 0.462], ["Pd", "4i", 0.1787, 0, 0.9207], ["Pd", "4i", 0.3528, 0, 0.795], ["Pd", "4i", 0.4568, 0, 0.2663], ["Zn", "2a", 0, 0, 0]], "relaxed_in": "r²SCAN", "starting_structure": "a calculated one from the Alexandria database"}, "ground_state": {"method": "r²SCAN", "program": "dft", "energy_above_hull_meV_per_atom": 24, "magnetic_order": "ferromagnetic"}, "notes_on_the_results": {"notes": ["The plasma frequency is 4.62 eV at 25° from the normal to the ab plane, 3.88 at 4° from [10−1] and 3.72 along b, with a root mean square of 4.09.", "The resistivity times λ is 14.8 × 10⁻¹⁶ Ω m² at 28° from the normal to the ab plane, 17.7 along b and 18.2 at 7° from [10−1], with a harmonic mean of 16.8.", "The mean plasma frequency is 3.64 eV for the majority spin and 1.86 eV for the minority spin, which add in squares. In these sums the two spins have 0.11 and 0.40 states per eV and atom, with root-mean-square velocities of 8.28 and 2.19 × 10⁵ m/s. With one relaxation time, the current's spin polarisation is 58%, in favour of the majority spin."]}, "run_times": {"this_property": ["r²SCAN single point with band energies, 17 runs (11 atoms, 588 k-points, spin-polarised): from 28 s (bands at 192 k-points) to 66 s (bands at 350 k-points) on 16 vCPUs (AMD EPYC), summing to 12 min.", "BoltzTraP2, band interpolation and Boltzmann transport, 4 runs (11 atoms): from 15 s (14 bands, 128 irreducible k-points) to 75 s (16 bands, 2,799 irreducible k-points) on 4 vCPUs (AMD EPYC), summing to 2.3 min.", "Together these used 3.2 vCPU-hours."]}}